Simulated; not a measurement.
{"property": "core-level binding energies and their shifts (XPS)", "surface": "hydroxylated α-Al₂O₃(0001), with 15.3 bridging OH per nm²", "species": "What this step leaves on the surface.", "step": "First ligand exchange, on hydroxylated α-Al₂O₃(0001), with 15.3 bridging OH per nm²: SiH(NMe₂)₃ binds at O–H and loses NMe₂ as HNMe₂", "equation": "O–H* + SiH(NMe₂)₃ → O–SiH(NMe₂)₂* + HNMe₂", "notation": "A star marks what is bound to the surface. NMe₂ is dimethylamido.", "molecules": ["SiH(NMe₂)₃, tris(dimethylamino)silane (3DMAS)", "HNMe₂, dimethylamine"], "structure_from": "r²SCAN+rVV10 in our DFT code relaxed it, after a search with a learned potential. In that functional the step's energy is -1.02 eV, where a negative one is downhill. That doesn't show that the step occurs, and the product may have lower forms.", "series": ["Core levels after a step on several surfaces: SiH(NMe₂)₃ binds at X–H and loses NMe₂ as HNMe₂, changing the surface", "Core levels after a step on hydroxylated α-Al₂O₃(0001), with 15.3 bridging OH per nm²: SiHL₃ binds at O–H and loses L as HL, changing the ligand L", "Core levels after a step on hydroxylated α-Al₂O₃(0001), with 15.3 bridging OH per nm²: a precursor of Si binds at O–H and loses NMe₂ as HNMe₂, changing the rest of the precursor", "Core levels after a step on hydroxylated α-Al₂O₃(0001), with 15.3 bridging OH per nm²: SiH(NMe₂)₃ loses one NMe₂ after another, the first as it arrives from the gas, changing the number of ligands already lost"], "slab": "The slab was cut from the bulk crystal, with 4 Al–O₃–Al layers, of which the lowest is held. Each outer Al was replaced by three H. Its back is bare and relaxed. Here its cell has 49 Al, 84 O, 33 H, Si, 4 C and 2 N in all, on 1.37 nm², which makes 0.73 of the added species per nm².", "definition": "A binding energy is the energy that takes one electron out of that atom's core shell, with the other electrons relaxed and the nuclei held, as in the main line of an X-ray photoelectron spectrum (XPS). It counts from the clean face's vacuum level, with the substrate's own lines held where they are on the clean face, as spectra are aligned in practice. A measured spectrum counts from the sample's Fermi level, and so lies several eV lower, so it's the distances between the lines here, the substrate's included, that compare with one. A shift is this line less the other, so that a positive one is a higher binding energy. Its initial-state part is the change in the depth of the shell's Kohn–Sham level without a hole, and its final-state part is the rest, which is negative where the hole is better screened. Satellites, multiplets and vibrations are left out.", "method": "Plane-wave PAW DFT in VASP 6.6.1, in r²SCAN, HSE06 and PBEsol, all on that one structure, with a cutoff of 450 eV, real-space projectors, Gaussian smearing of 0.05 eV, the Γ point, and the Coulomb kernel cut off across the vacuum. The PAW files are Al_GW, O, H, Si_GW, C and N_GW. Each energy is the difference of two self-consistent total energies, with and without the hole (ΔSCF). The hole is spherical and has no spin, and the rest of the core is frozen. The runs have no spin. The electron leaves the slab. Our own classical correction turns the thin slab, with a hole in every cell, into a thick solid with one hole. It treats the hole as a charge in a layered dielectric (after Komsa and Pasquarello, Phys. Rev. Lett. 110, 095505, 2013), whose permittivity is the slab's own answer to a field in r²SCAN. With a hole the bands' fillings are held, with few or no empty bands, so VASP's warnings of too few bands and of their order are expected. The energy is minimised until a step gains under 3 meV, or for at most 16 steps (twice, if those still gain over 30), in PBEsol from the ground state's orbitals, and then in each other functional from the last one's. That aims at the state which grows out of the ground state, though where the hole pulls an empty level down, electrons can drift into it. Charges are Bader's, from critic2, and count the hole's own. They're only a rough guide to a shift, since a hole makes its atom's basin swell, and the border between two atoms of one element moves easily. So a species' gain of Bader electrons overstates what the hole draws from the slab, most of all where its atom is bonded to the surface. A bond here is a distance within about 0.4 Å of the sum of two covalent radii. For H that is 0.3 Å, so a line's fragment may be named without an H that bridges to the surface.", "scale": "The calculation gives only differences, so each functional is made to match one measured line of each element, which no shift depends on: Si 2p3/2 at 107.1 eV in SiH4 gas (our estimate from the 107.3 eV that Ozaki et al., 2016 give for Si 2p, which we take for the doublet's centre); N 1s at 405.52 eV in NH3 gas (as given by Jana and Herbert, 2023); C 1s at 290.84 eV in CH4 gas (as given by Wang and Chong, 2025); O 1s at 539.9 eV in H2O gas (as given by Ozaki et al., 2016); Al 2p3/2 at 72.7 eV from the Fermi level in aluminium (as given by Preobrajenski et al., 2021), with HSE06 made to match r²SCAN on AlCl3 gas instead. ", "known_errors": "Our lab check was on OH, water and small molecules on oxides, half of them on TiO₂. r²SCAN missed 14 measured shifts between two lines of one element in one sample by 0.30 eV on average, or 11% of their mean size (HSE06 by 0.31 eV and PBEsol by 0.29 eV), and by 1.1 at most, and had the right sign in 14 of the 14 of 0.2 eV or more. It missed 4 distances between lines of unlike elements by 0.34 eV on average, or 0.16% (HSE06 by 0.26 eV and PBEsol by 0.53 eV), and by 0.5 at most. That met our own marks. It had no case like this one, with such a species on this sort of substrate, so these values' errors may be larger. The scale of Al is set in a metallic crystal, and carries over to other materials less well. On such scales r²SCAN's binding energies of gases were off from measurements by -0.1 to +0.1 eV for Sn, -1.2 to -0.3 eV for Ti, -1.1 to -0.3 eV for Cr, +0.3 to +0.4 eV for Fe and +0.2 to +0.9 eV for Co (at most 0.3%), and no other element was tested. A distance between such a line and another element's has that error too, and shifts between like compounds should be surer. On the molecules by which we chose the PAW files, r²SCAN's shifts differed on average from those of all-electron PySCF, whose whole core relaxes, by 0.18 eV for Si (7%; 6 molecules; 0.11 eV in the final-state part alone), 0.04 eV for N (1%; 8 molecules; 0.02 eV in the final-state part alone), 0.05 eV for C (1%; 10 molecules; 0.03 eV in the final-state part alone), 0.03 eV for O (2%; 8 molecules; 0.05 eV in the final-state part alone) and 0.15 eV for Al (6%; 6 molecules; 0.09 eV in the final-state part alone). In tests on a few insulators and semiconductors, a line moved by 0.03 eV on average and 0.16 at most with the holes twice as far apart, at the same coverage (21 holes, in PBEsol); by 0.03 eV on average and 0.10 at most with a thicker slab (9 holes, in PBEsol); by 0.01 eV on average and 0.08 at most with a finer k-mesh (15 holes, in PBEsol); by 0.03 eV on average and 0.13 at most with a cutoff of 600 eV and exact projectors (9 holes, in r²SCAN). Between our thin slabs of one compound, the distance of the substrate's own lines from each other varies by up to about 0.4 eV (0.7 in SrTiO₃). No shift of a surface species from a free molecule was checked against measurements, and such a one also has the error of the face's vacuum level. The lines are for this coverage, and include the field of the species in the other cells. In three PBEsol tests outside metals, a quarter of the coverage moved a line by 0.14 to 0.37 eV, or 14 to 27% of the species' change to the vacuum level. A line also depends on its structure: bonds 0.02 Å shorter moved one molecule's Hf 4f by 0.22 eV.", "substrate": {"about": "Its own lines are of a hole on one atom near the clean slab's middle, which is only 4 Å under its outermost atoms, moved by their initial-state shifts to the mean of that element's atoms there.", "binding_energy_eV": {"Al 2p3/2": {"r²SCAN": 77.52, "HSE06": 77.42, "PBEsol": 77.28}, "O 1s": {"r²SCAN": 534.24, "HSE06": 534.16, "PBEsol": 534.34}}, "standard_deviation_of_those_atoms'_levels_in_r²SCAN_eV": {"Al": 0.13, "O": 0.04}, "electronic_permittivity_in_the_slab's_middle_in_r²SCAN": 3.1, "change_of_the_vacuum_level_from_the_clean_face's_in_r²SCAN_eV": 0.06}, "lines": [{"line": "Si 2p3/2", "atom": "Si1", "which_is": "Si in C4H13N2Si, bonded to H and 2 N, and to O of the surface", "atoms_like_it_with_itself": 1, "bond_lengths_ang": {"H": [1.47], "N": [1.75, 1.75], "surface O": [1.63]}, "height_over_the_clean_face's_outermost_heavy_atom_ang": 1.7, "binding_energy_eV": {"r²SCAN": 105.72, "HSE06": 105.75, "PBEsol": 105.61}, "shifts": [{"from": "free SiH(NMe2)3's Si bonded to H and 3 N", "eV": {"r²SCAN": -0.44, "HSE06": -0.46, "PBEsol": -0.48}, "initial-state_part_in_r²SCAN_eV": 0.3, "final-state_part_in_r²SCAN_eV": -0.74}], "in_r²SCAN": {"bader_charge_without_and_with_the_hole_e": [3.02, 2.85], "species'_gain_of_bader_electrons_with_the_hole": 0.27, "correction_for_the_hole's_images_already_included_eV": 2.47}}, {"line": "N 1s", "atom": "N2", "which_is": "N in C4H13N2Si, bonded to 2 C and Si", "atoms_like_it_with_itself": 2, "bond_lengths_ang": {"C": [1.46, 1.46], "Si": [1.75]}, "hydrogen_bonds": ["accepted from O, 1.90 Å from the H"], "height_over_the_clean_face's_outermost_heavy_atom_ang": 2.5, "binding_energy_eV": {"r²SCAN": 402.97, "HSE06": 402.99, "PBEsol": 403.12}, "shifts": [{"from": "free SiH(NMe2)3's N bonded to 2 C and Si", "eV": {"r²SCAN": -0.78, "HSE06": -0.79, "PBEsol": -0.79}, "initial-state_part_in_r²SCAN_eV": 0.04, "final-state_part_in_r²SCAN_eV": -0.82}], "in_r²SCAN": {"bader_charge_without_and_with_the_hole_e": [-1.54, -1.33], "species'_gain_of_bader_electrons_with_the_hole": 0.13, "range_of_the_like_atoms'_initial-state_shifts_from_this_one_eV": [0.0, 0.07], "correction_for_the_hole's_images_already_included_eV": 2.55}}, {"line": "C 1s", "atom": "C3", "which_is": "C in C4H13N2Si, bonded to 3 H and N", "atoms_like_it_with_itself": 4, "bond_lengths_ang": {"H": [1.09, 1.1, 1.1], "N": [1.46]}, "height_over_the_clean_face's_outermost_heavy_atom_ang": 2.9, "binding_energy_eV": {"r²SCAN": 290.25, "HSE06": 290.25, "PBEsol": 290.19}, "shifts": [{"from": "free SiH(NMe2)3's C bonded to 3 H and N", "eV": {"r²SCAN": -0.89, "HSE06": -0.89, "PBEsol": -0.92}, "initial-state_part_in_r²SCAN_eV": -0.08, "final-state_part_in_r²SCAN_eV": -0.81}], "in_r²SCAN": {"bader_charge_without_and_with_the_hole_e": [0.38, -0.77], "species'_gain_of_bader_electrons_with_the_hole": 0.1, "range_of_the_like_atoms'_initial-state_shifts_from_this_one_eV": [-0.07, 0.02], "correction_for_the_hole's_images_already_included_eV": 2.59}}, {"line": "O 1s", "atom": "O4", "which_is": "surface O bonded to 2 Al, and to Si of the species", "atoms_like_it_with_itself": 1, "bond_lengths_ang": {"Al": [1.85, 2.02], "species Si": [1.63]}, "hydrogen_bonds": ["accepted from O, 2.25 Å from the H"], "height_over_the_clean_face's_outermost_heavy_atom_ang": 0.1, "binding_energy_eV": {"r²SCAN": 535.16, "HSE06": 535.07, "PBEsol": 535.22}, "shifts": [{"from": "the substrate's own line", "eV": {"r²SCAN": 0.92, "HSE06": 0.91, "PBEsol": 0.88}, "initial-state_part_in_r²SCAN_eV": 0.69, "final-state_part_in_r²SCAN_eV": 0.23}], "in_r²SCAN": {"bader_charge_without_and_with_the_hole_e": [-1.64, -0.94], "correction_for_the_hole's_images_already_included_eV": 2.32}}], "agreement_of_the_functionals": {"shifts_whose_sign_they_agree_on": 4, "shifts_whose_sign_they_disagree_on": 0, "their_mean_span": "0.03 eV, or 4% of the shifts' mean size"}, "clean_face's_top_atoms'_binding_energies_in_r²SCAN_eV": ["O bonded to H and 2 Al, 0.0 Å deep: 535.89", "O bonded to 4 Al, 2.2 Å deep: 534.48"], "structure": {"about": "In Å, with z along the outward normal. The atoms with lines are numbered, and the rest of the species and the slab's nearest atoms follow.", "cell_ang": [[12.576, 0.0, 0.0], [-6.288, 10.891, 0.0], [0.0, 0.0, 21.0]], "atoms": ["Si1 0.00 0.00 0.00", "N2 -1.49 -0.54 0.73", "C3 -0.19 2.58 1.17", "O4 -0.21 0.13 -1.61", "H 0.97 -1.04 0.38", "C -1.48 -1.76 1.52", "C -2.58 0.34 1.14", "H -0.71 -2.44 1.16", "H -2.44 -2.28 1.43", "H -1.31 -1.57 2.59", "H -3.53 -0.20 1.09", "H -2.65 1.19 0.45", "H -2.46 0.71 2.17", "N 0.63 1.48 0.69", "C 1.93 1.45 1.34", "H -1.12 2.65 0.59", "H 0.34 3.53 1.05", "H -0.46 2.47 2.23", "H 1.86 1.31 2.43", "H 2.54 0.65 0.92", "H 2.46 2.40 1.17", "H 0.88 2.22 -0.89", "Al -1.72 0.45 -2.64", "H -2.41 -0.88 -0.90", "Al 1.00 1.02 -2.96", "H 2.01 -2.47 -0.93", "H -0.39 -2.11 -1.74", "O -2.12 1.98 -1.73", "H -1.27 2.46 -1.78", "H -4.53 1.90 -0.88", "O 1.65 -2.19 -1.78", "H 3.58 3.38 -0.88", "H -0.59 3.97 -1.53", "O 2.35 0.48 -1.73", "O 0.70 2.56 -1.80", "O -0.58 1.43 -3.87", "H -3.58 -2.82 -0.88", "H 3.09 1.11 -1.68", "O -2.83 -0.68 -1.76", "O -1.39 -0.97 -3.88", "O 1.40 -0.59 -3.86", "H -3.29 3.77 -0.91", "O -1.18 -2.68 -1.73", "O -4.65 1.58 -1.78", "H -4.94 -0.47 -1.70"]}, "run_times": ["the ground state of a slab in VASP, in PBEsol and then r²SCAN and then HSE06, with its answer to a field (173 atoms): 1,380 s on 16 vCPUs (Intel Xeon).", "a core hole of a slab in VASP, in PBEsol and then r²SCAN and then HSE06, 4 runs (173 atoms): 896 to 1,726 s each on 16 vCPUs (AMD EPYC, Intel Xeon)."]}